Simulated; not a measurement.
{"material": "amorphous Si₈₀Ba₂₀ oxide", "family": "silicate glasses and oxynitrides", "design": {"base": "Si", "second": "Ba", "second_percent": 20, "third": null, "third_percent": 0, "fourth": null, "fourth_percent": 0, "nitrogen": 0}, "nominal_atomic_percent": {"Ba": 7.14, "O": 64.29, "Si": 28.57}, "method": "One cell of this glass, which learned potentials quenched from the melt and DFT then relaxed. One cell's values scatter about the glass's. Springs kept the hot anions from pairing. So fast a quench leaves more disorder than a real glass has, and the composition may really crystallise or unmix. VASP then calculated the cells in r²SCAN+rVV10 at one k-point, without spin. A cell counts as relaxed if no force is over 0.15 eV/Å. A learned potential proposes how the ions follow a strain or a field, and directions in which it slides are pinned. That can leave one cell's modulus a fifth too high. The moduli are Voigt's averages, an upper bound. Neighbours are counted within 1.32 times the cation's usual distance to its three nearest anions, and their means are over the cations. The mean bond length averages each kind of bond's median. The formation energy is from the elements' crystals and molecules, whose runs had their own cutoff and k-meshes, with no correction. The electrons' responses are plain r²SCAN's. The spectrum is of independent electrons on a finer mesh, with the empty bands raised by HSE06's shift. Tauc's line is fitted where α is 30,000 to 200,000 per cm, and no gap is given where it ends well below the cells' lowest transitions. The index is at 633 nm, from ε∞ in a finite field, with that spectrum's dispersion.", "check_against_measurements": {"summary": "Against measurements on dense films and bulk glasses of oxides and oxynitrides, this method's mean error, and its root-mean-square error in a change, were: density 1% low and 5% (45 cases); Young's modulus 18% low and 21% (29 cases); index 1% high and 3% (34 cases); dielectric constant κ 3% low and 37% (76 cases); Tauc gap 13% low and 23% (31 cases, and 1 with no value). Over amorphous materials of all sorts, they were 1% high and 2% for 50 bond lengths, and 1% high and 13% for 53 coordination numbers. No formation energy or thermal conductivity was compared.", "properties": {"density": {"bar": "met", "least_change_taken_as_resolved": "12%"}, "Young's modulus": {"bar": "missed, with an error in a change of 21% (23% among films), against a bar of 11% and 64% for predicting no change", "least_change_taken_as_resolved": "26%"}, "refractive index": {"bar": "missed, with an error in a change of 4.1% among films, against a bar of 3.5% and 19% for predicting no change", "least_change_taken_as_resolved": "7%"}, "dielectric constant κ": {"bar": "missed, with an error in a change of 37% (45% among films), against a bar of 15% and 90% for predicting no change", "least_change_taken_as_resolved": "57%"}, "Tauc gap": {"bar": "missed, with an error in a change of 23%, against a bar of 9% and 39% for predicting no change", "least_change_taken_as_resolved": "26%"}, "mean bond length": {"bar": "missed, with an error in a change of 2.7% among films, against a bar of 2% and 22% for predicting no change", "least_change_taken_as_resolved": "4%"}, "mean coordination number": {"bar": "missed, with an error in a change of 13% (15% among films), against a bar of 10% and 69% for predicting no change", "least_change_taken_as_resolved": "17%"}}}, "atoms_in_the_cell": {"Ba": 7, "O": 63, "Si": 28}, "density_g_per_cm3": 3.045, "youngs_modulus_gpa": 47.298, "mean_coordination": 4.6, "mean_bond_length_angstrom": 1.989, "formation_energy_ev_per_atom": -3.006, "static_dielectric_constant": 6.747, "refractive_index": 1.556, "tauc_gap_ev": 6.224, "bulk_modulus_gpa": 36.333, "shear_modulus_gpa": 18.432, "electronic_dielectric_constant": 2.387, "hse06_gap_between_levels_at_gamma_ev": 5.252, "failures": [], "structure_from_the_learned_potential": {"cubic_cell_side_angstrom": 11.515, "positions_angstrom": {"Ba": [[2.141, 8.811, 6.745], [6.682, 5.92, 8.0], [3.425, 1.52, 5.179], [2.801, 10.373, 2.641], [8.166, 3.757, 4.553], [6.947, 3.662, 0.3], [8.638, 8.273, 4.841]], "O": [[5.176, 9.1, 10.841], [1.407, 5.709, 8.118], [6.536, 9.601, 4.806], [0.349, 2.806, 2.248], [3.714, 9.864, 4.947], [2.68, 4.225, 6.352], [9.65, 0.82, 3.535], [0.317, 9.756, 10.613], [6.136, 7.259, 0.845], [1.9, 5.901, 10.61], [2.793, 8.969, 9.609], [5.097, 0.449, 0.838], [5.351, 1.105, 7.312], [5.84, 7.091, 3.349], [9.452, 9.052, 9.513], [7.671, 9.282, 0.266], [2.629, 1.469, 1.466], [6.747, 5.827, 5.396], [2.881, 10.454, 11.413], [0.624, 6.389, 2.398], [5.147, 9.896, 7.104], [10.1, 8.251, 0.392], [11.362, 8.104, 4.526], [3.099, 5.987, 1.304], [0.0, 7.416, 9.69], [0.557, 11.28, 2.95], [7.327, 5.15, 2.248], [4.102, 5.868, 7.946], [2.986, 11.461, 7.161], [8.823, 10.113, 6.982], [4.229, 4.584, 10.777], [4.152, 5.404, 4.528], [10.068, 0.87, 7.317], [2.294, 7.865, 3.132], [8.311, 4.972, 9.899], [0.378, 1.624, 11.497], [0.419, 1.816, 4.632], [1.777, 8.192, 0.59], [7.683, 1.435, 8.581], [7.355, 0.39, 2.305], [4.558, 11.115, 9.31], [6.886, 3.241, 6.766], [9.246, 10.026, 2.242], [11.065, 4.883, 9.882], [10.663, 4.149, 4.253], [8.262, 7.62, 2.241], [4.897, 0.417, 3.417], [9.926, 0.855, 9.88], [9.705, 3.134, 8.536], [9.493, 0.819, 0.914], [9.017, 7.505, 7.362], [5.694, 9.774, 1.88], [1.969, 3.719, 0.409], [3.858, 1.987, 10.722], [5.63, 3.077, 9.102], [1.946, 3.861, 3.972], [4.872, 2.999, 1.502], [1.65, 6.265, 5.019], [11.048, 9.634, 7.554], [4.88, 7.694, 5.727], [9.656, 3.098, 11.165], [10.927, 10.98, 5.326], [2.948, 3.553, 8.758]], "Si": [[11.203, 0.456, 4.044], [6.13, 8.87, 0.596], [1.974, 7.064, 1.738], [10.296, 1.588, 11.274], [0.891, 7.168, 3.872], [2.859, 4.924, 7.83], [5.145, 9.359, 5.499], [4.15, 3.249, 9.782], [9.303, 1.569, 8.558], [2.64, 4.988, 4.924], [8.849, 8.786, 1.265], [10.683, 8.598, 10.44], [0.374, 3.279, 3.819], [5.797, 11.411, 2.237], [4.143, 1.789, 0.827], [9.523, 8.885, 7.894], [6.419, 2.223, 7.87], [4.47, 11.263, 7.681], [1.334, 2.382, 1.057], [6.875, 6.658, 2.189], [5.405, 6.463, 4.791], [0.689, 5.945, 9.551], [2.852, 4.999, 0.039], [8.946, 0.118, 2.253], [9.64, 4.129, 9.838], [1.817, 9.288, 10.92], [10.268, 10.89, 6.77], [3.988, 9.993, 10.256]]}}, "structure_relaxed_by_dft": {"cubic_cell_side_angstrom": 11.454, "positions_angstrom": {"Ba": [[2.122, 8.72, 6.717], [6.685, 5.846, 7.987], [3.313, 1.482, 5.139], [2.76, 10.316, 2.59], [8.154, 3.816, 4.551], [6.96, 3.487, 0.329], [8.517, 8.221, 4.793]], "O": [[5.139, 9.054, 10.781], [1.412, 5.678, 8.059], [6.444, 9.627, 4.693], [0.3, 2.799, 2.225], [3.619, 9.883, 4.923], [2.671, 4.171, 6.298], [9.58, 0.794, 3.581], [0.296, 9.754, 10.535], [6.112, 7.183, 0.794], [1.899, 5.891, 10.564], [2.779, 8.952, 9.538], [5.083, 0.444, 0.85], [5.294, 1.151, 7.244], [5.819, 7.043, 3.291], [9.375, 8.989, 9.441], [7.646, 9.224, 0.262], [2.615, 1.47, 1.517], [6.726, 5.869, 5.378], [2.859, 10.46, 11.329], [0.573, 6.356, 2.367], [5.123, 9.887, 7.029], [10.08, 8.206, 0.386], [11.211, 8.02, 4.53], [3.083, 5.995, 1.327], [0.027, 7.406, 9.61], [0.526, 11.26, 2.875], [7.289, 5.059, 2.226], [4.099, 5.831, 7.865], [2.934, 11.406, 7.166], [8.804, 10.028, 6.89], [4.222, 4.576, 10.743], [4.139, 5.385, 4.494], [10.032, 0.846, 7.271], [2.216, 7.846, 3.144], [8.26, 4.911, 9.92], [0.418, 1.57, 11.424], [0.416, 1.837, 4.609], [1.761, 8.199, 0.592], [7.638, 1.4, 8.513], [7.321, 0.372, 2.3], [4.586, 11.089, 9.258], [6.876, 3.285, 6.765], [9.2, 9.931, 2.275], [11.014, 4.872, 9.842], [10.645, 4.206, 4.255], [8.24, 7.516, 2.2], [4.844, 0.399, 3.409], [9.86, 0.804, 9.838], [9.665, 3.101, 8.513], [9.478, 0.777, 0.944], [8.991, 7.409, 7.296], [5.656, 9.688, 1.874], [1.953, 3.715, 0.429], [3.835, 1.984, 10.708], [5.619, 3.053, 9.087], [1.954, 3.846, 3.899], [4.846, 2.999, 1.553], [1.617, 6.217, 5.0], [11.014, 9.552, 7.526], [4.8, 7.707, 5.632], [9.655, 3.048, 11.132], [10.989, 10.916, 5.313], [2.943, 3.53, 8.72]], "Si": [[11.159, 0.466, 4.026], [6.104, 8.802, 0.583], [1.928, 7.053, 1.734], [10.272, 1.53, 11.225], [0.824, 7.108, 3.864], [2.854, 4.884, 7.77], [5.072, 9.368, 5.424], [4.137, 3.24, 9.76], [9.259, 1.535, 8.514], [2.63, 4.958, 4.879], [8.82, 8.711, 1.261], [10.626, 8.571, 10.362], [0.374, 3.294, 3.785], [5.768, 11.317, 2.252], [4.126, 1.783, 0.874], [9.483, 8.798, 7.824], [6.386, 2.231, 7.83], [4.44, 11.237, 7.635], [1.323, 2.368, 1.062], [6.844, 6.57, 2.137], [5.371, 6.46, 4.748], [0.699, 5.926, 9.493], [2.846, 4.994, 0.068], [8.908, 0.087, 2.278], [9.605, 4.092, 9.823], [1.797, 9.284, 10.845], [10.258, 10.808, 6.722], [3.975, 9.975, 10.191]]}}, "run_times": ["melt and quench on the learned potential PET-MAD-S 1.6 (with VASP's single points, to correct its pressure), 6 runs (98 to 101 atoms): 6,038 to 6,612 s each on 4 vCPUs (AMD EPYC).", "r²SCAN+rVV10 relaxation in VASP, 6 runs (98 to 101 atoms): 926 to 2,435 s each on 16 vCPUs (AMD EPYC).", "r²SCAN response to a field in VASP, 4 runs (98 to 101 atoms): 1,697 to 3,031 s each on 16 vCPUs (AMD EPYC).", "r²SCAN+rVV10 force constants in VASP, 4 runs (98 to 101 atoms): 625 to 968 s each on 16 vCPUs (AMD EPYC).", "r²SCAN+rVV10 elastic constants in VASP, 6 runs (98 to 101 atoms): 688 to 2,501 s each on 16 vCPUs (AMD EPYC).", "HSE06 levels in VASP, 4 runs (98 to 101 atoms): 200 to 231 s each on 16 vCPUs (AMD EPYC, Intel Xeon).", "r²SCAN optical spectrum in VASP, 4 runs (98 to 101 atoms): 671 to 1,043 s each on 16 vCPUs (AMD EPYC)."]}